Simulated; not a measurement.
{"formula": "HfTe2", "space_group": "P-3m1", "property": "relaxed structure and ground state", "method": {"name": "r²SCAN+D3", "program": "dft", "in_general": "The crystal is relaxed with density functional theory in a plane-wave PAW code, using r²SCAN+D3, with spin. That is r²SCAN, a meta-GGA functional, with the D3(BJ) correction for dispersion forces. DFT starts from a learned potential's guess (PET-MAD or PET-OMat) where that lies near the starting structure, and from the starting structure too where the guess goes far. A few collinear magnetic orders are tried wherever a moment survives, and the relaxation keeps the starting symmetry unless such an order lowers it. All this is at 0 K, for perfectly ordered crystals, without zero-point energy, spin–orbit coupling or a Hubbard U. D3 adds an attraction between pairs of atoms, whose strength goes by their elements and their numbers of neighbours. It is used with Becke–Johnson damping and without its three-body term. D4 has one, but its pair terms differ too, since they depend on charges and have other fitted numbers. In the binding between layers, chains or molecules, that difference outweighed the triples in about half of 38 crystals that we compared. For some elements the pairs' strength can change abruptly with the number of neighbours, which put steps of up to 75 meV per atom in the energies of their measured crystals as we scaled the cells. Such steps turned up with Cr, Mn, Fe, Co, Ni, Ge, Mo, Tc, Ru, Pd, In, Sn, W, Re, Tl and Pb, though seldom with some of them."}, "structure": {"cell": {"a": 3.977, "c": 6.758}, "sites": [["Hf", "1a", 0, 0, 0], ["Te", "2d", "1/3", "2/3", 0.2576]], "relaxed_in": "r²SCAN+D3", "starting_structure": "a calculated one from the Materials Project", "before_relaxation": {"space_group": "P-3m1", "cell": {"a": 3.992, "c": 7.032}, "sites": [["Hf", "1a", 0, 0, 0], ["Te", "2d", "1/3", "2/3", 0.2473]]}}, "values": {"volume_Å3_per_atom": 30.86, "density_g_per_cm3": 7.78, "formation_energy_eV_per_atom": -0.986, "band_gap_eV": 0.0, "magnetic_order": "none"}, "notes_on_the_results": {"notes": ["Relaxed HfTe₂: space group P-3m1, 3 atoms in the primitive cell, 30.86 Å³ per atom, 7.78 g/cm³", "Neighbours: Hf has 6 Te at 2.88 Å [HfTe₆ octahedron]. Te has 3 Hf at 2.88 Å. The shortest Hf–Hf distance is 3.98 Å.", "The strongest bonds, judged by their lengths, form layers, and the shortest contact between those is Te–Te at 4.00 Å.", "Formation energy: −0.986 eV per atom, from hcp Hf (space group P6_3/mmc) and trigonal Te (space group P3_121).", "Magnetism: no moments. No lower state came from starting with parallel spins.", "Band gap (r²SCAN+D3): none, as the valence and conduction bands overlap, by at least 0.21 eV. The density of states at the Fermi level, averaged over about 0.1 eV, is 0.11 per eV per atom."]}, "run_times": {"this_calculation": ["r²SCAN+D3 single point, 4 runs (3 atoms): from 4 s (450 k-points, light settings) to 9 s (450 k-points, spin-polarised, light settings) on 4 vCPUs (AMD EPYC), summing to 27 s.", "r²SCAN+D3 relaxation (3 atoms, 450 k-points, 6 steps): 13 s on 4 vCPUs (AMD EPYC).", "r²SCAN+D3 relaxation (3 atoms, 2,890 k-points, 5 steps): 11 s on 16 vCPUs (AMD EPYC).", "r²SCAN+D3 single point with band energies, 2 runs (3 atoms, 576 k-points): 7 s (bands at 21 k-points) and 9 s (bands at 320 k-points) on 4 vCPUs (AMD EPYC).", "r²SCAN+D3 single point with band energies (3 atoms, 576 k-points, bands at 943 k-points): 15 s on 16 vCPUs (AMD EPYC).", "s-dftd3, D3 dispersion energies at several volumes (3 atoms): 2 s on 4 vCPUs (AMD EPYC).", "Together these used 11 vCPU-minutes."]}}